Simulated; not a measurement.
{"formula": "BiCu2AlSe4", "space_group": "I-42m", "property": "electric field gradients and quadrupole couplings", "method": {"name": "r²SCAN+rVV10", "program": "dft", "known_error": "In our tests on 74 crystals, 83 quadrupole couplings of various elements lay typically 10% from the measured ones, and within 25% four times in five, though small ones can be far off."}, "notes": ["The gradients are for atoms at rest. Vzz is the tensor's principal value of largest size. A coupling is the size of eQVzz/h, for the isotope's tabulated quadrupole moment Q (Stone, IAEA, INDC(NDS)-0833, 2021, and for Bi arXiv:2503.19488). The gradients are calculated with harder PAW data than usual, which can change the gradients at elements other than Bi by about a tenth.", "Spin–orbit coupling is left out, which can move the gradients at and beside Bi. In our tests it moved some heavy elements' by next to nothing, and Bi's in Bi₂Se₃ by over half.", "The remaining notes are on the crystal's structure and ground state.", "The ground state's two gaps alone don't show whether spin–orbit coupling has inverted the bands.", "r²SCAN+rVV10 puts Cu's and Ag's filled d levels too high, so such a compound's gap is typically 0.6 to 1.1 eV too narrow, and can close.", "With spin–orbit coupling a gap in r²SCAN+rVV10 is usually too narrow, unless the bands are inverted, so it needn't be nearer the real one than the gap without."], "caution": "Some of these results are doubtful; see the notes after them.", "structure": {"cell": {"a": 5.896, "c": 11.106}, "sites": [["Bi", "2a", 0, 0, 0], ["Cu", "4d", 0, 0.5, 0.25], ["Al", "2b", 0, 0, 0.5], ["Se", "8i", 0.2176, 0.2176, 0.359]], "relaxed_in": "r²SCAN+rVV10", "starting_structure": "a calculated one from the Alexandria database"}, "values": {"sites": {"Bi": {"Vzz_1e21_V_per_m2": 14.6, "asymmetry": 0.0, "Vzz_axis": "along c", "isotope": "209Bi", "quadrupole_coupling_size_MHz": 149, "highest_NQR_line_MHz": 24.8}, "Cu": {"Vzz_1e21_V_per_m2": 0.25, "asymmetry": 0.0, "isotope": "63Cu", "quadrupole_coupling_size_MHz": 1.32, "highest_NQR_line_MHz": 0.659}, "Al": {"Vzz_1e21_V_per_m2": -1.01, "asymmetry": 0.0, "isotope": "27Al", "quadrupole_coupling_size_MHz": 3.58, "highest_NQR_line_MHz": 1.07}, "Se": {"Vzz_1e21_V_per_m2": -8.77, "asymmetry": 0.96}}}, "ground_state": {"method": "r²SCAN+rVV10", "program": "dft", "energy_above_hull_meV_per_atom": 87, "magnetic_order": "none"}, "notes_on_the_results": {"notes": ["By Löwdin's projections, Bi's p orbital along the axis of Vzz holds 0.73 electrons, and the two across it 0.79 each on average. These counts move charge from anions to cations, so they compare only between sites with like neighbours, and to about 0.03 electron. In our tests an imbalance of under 0.2 electron followed the gradient poorly.", "Where the asymmetry is near 1, Vzz's sign and axis say little."]}, "run_times": {"this_property": ["r²SCAN+rVV10 single point with electric field gradients (8 atoms, 200 k-points, 800 eV cutoff): 62 s on 4 vCPUs (AMD EPYC).", "r²SCAN+rVV10 single point (8 atoms, 200 k-points): 27 s on 4 vCPUs (AMD EPYC).", "Together these used 5.9 vCPU-minutes."]}}